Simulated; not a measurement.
{"formula": "Ba2YWO6", "space_group": "P4_2/m", "property": "effective masses", "method": {"name": "r²SCAN+U without spin–orbit coupling or phonons, as the bare bands' conductivity masses, averaged over each edge's carriers at 300 K", "program": "The DFT code and BoltzTraP2 26.3.1"}, "notes": ["A carrier's mass is the harmonic mean over directions.", "The distance to the next band is the least at one k-point, among the states within 0.1 eV of the edge.", "A density-of-states mass is that of one band with both spins which would hold as many carriers.", "Spin–orbit coupling on its heavy atoms can change the masses markedly.", "The moments are held in their order, which a real crystal may have lost at 300 K. Another order, even of nearly the same energy, can halve or double a heavy mass.", "The calculated cell is nearly 2 copies of a smaller one. That folds the bands, so the next band can be the same one, brought from another wavevector.", "These masses can depend strongly on the U, and with the same U two codes differed by a quarter in one of our tests. Real carriers in such a crystal may hop as small polarons, which are left out.", "The remaining notes are on the crystal's structure and ground state.", "The crystal's structure is within 0.1 Å of space group I4/m.", "The gap in r²SCAN+U may be too narrow, but a U on Mo or W can also open a gap in a crystal that is really a metal.", "The magnetic orders were compared without spin–orbit coupling, which is strong on W, and can change which is lowest.", "r²SCAN+U can choose the wrong magnetic order, or give one to a crystal that really has none.", "A U can give moments to a compound with one d electron that really has none, as it does the metal SrVO₃, and VO₂, whose ions really pair.", "With a U, an order of the d orbitals can distort a crystal far more than it really does."], "caution": "Some of these results are doubtful; see the notes after them.", "values": {"electron_mass_mₑ": 0.77, "electron_masses_by_direction_mₑ": {"in the ab plane": 0.53, "along c": 14}, "electron_density_of_states_mass_mₑ": 0.92, "effective_density_of_conduction_states_at_300_K_per_cm3": 2.2e+19, "distance_to_the_next_conduction_band_of_its_spin_eV": 0.0, "distance_to_the_conduction_bottom_of_the_other_spin_eV": 0.43, "hole_mass_mₑ": 3.6, "hole_masses_by_direction_mₑ": {"in the ab plane": 6.4, "along c": 1.9}, "hole_density_of_states_mass_mₑ": 6.9, "effective_density_of_valence_states_at_300_K_per_cm3": 4.6e+20, "distance_to_the_next_valence_band_of_its_spin_eV": 0.0, "distance_to_the_valence_top_of_the_other_spin_eV": 2.34}, "structure": {"cell": {"a": 5.934, "c": 8.49}, "sites": [["Ba", "2e", 0, 0, 0.25], ["Ba", "2f", 0.5, 0.5, 0.25], ["Y", "2c", 0, 0.5, 0], ["W", "2d", 0, 0.5, 0.5], ["O", "4i", 0, 0.5, 0.2625], ["O", "4j", 0.2436, 0.2203, 0], ["O", "4j", 0.2885, 0.7533, 0]], "relaxed_in": "r²SCAN+U (U = 3 eV on W)", "starting_structure": "a calculated one from the Materials Project"}, "ground_state": {"method": "r²SCAN+U", "program": "dft", "energy_above_hull_meV_per_atom": 0, "magnetic_order": "ferromagnetic", "kind_of_order_is_decided_in_this_method": false}, "notes_on_the_results": {"notes": ["The remaining notes are on the crystal's structure and ground state.", "The crystal's relaxation began in space group Pn-3 with 40 atoms in the primitive cell, and didn't keep that symmetry.", "The lowest calculated mixture of competing phases rests on the fitted energy of W, with which that metal's compounds are usually off by 0.1 eV for each of its atoms, and seldom by over 0.3. Alloys and other metal-rich compounds of W are left out in r²SCAN+U, and one of them might lower the mixture.", "The magnetic order is undecided, since the lowest states are too close to rank with confidence.", "The gap depends on the order: in r²SCAN+U and on the same k-points, another state, with opposed spins and no net moment, has a gap that is 0.21 eV wider."], "on_the_method": {"known_error": "We have no test on magnets or on bands as narrow as its holes', whose masses depend strongly on the functional and the U, and whose real carriers often hop as small polarons."}}, "run_times": {"this_property": ["r²SCAN+U single point with band energies, 5 runs (20 atoms, 150 k-points, spin-polarised): from 34 s (bands at 65 k-points) to 1.7 min (bands at 291 k-points) on 16 vCPUs, summing to 5.5 min.", "BoltzTraP2, band interpolation and Boltzmann transport (20 atoms, 6 bands, 578 irreducible k-points): 5 s on 4 vCPUs (AMD EPYC).", "Together these used 88 vCPU-minutes."]}}